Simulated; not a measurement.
{"formula": "TlMoO2F3", "space_group": "Imma", "property": "refractive index and optical absorption", "method": {"name": "r²SCAN+rVV10 by independent particles, moved to HSE06's gap, without excitons, local fields, phonons or spin–orbit coupling", "program": "dft", "known_error": "In our tests on 54 crystals with direct gaps over 1.2 eV, it missed the refractive index measured below the gap by 3% on average, while Abbe numbers were about a quarter too high, and absorption near the edge was often only half the measured."}, "notes": ["Local fields would lower the index and the absorption most for light polarised perpendicular to its chains. If p, d or f levels of Tl form a band edge, spin–orbit coupling mixes them, which can brighten a weak or forbidden transition, though not one that parity forbids, and can shrink the spread between polarisations.", "The onsets share the error of HSE06's gap. In our tests on 35 oxides of early transition metals to which it gave over 4 eV, HSE06's gap was always wider than the measured one, mostly an edge of absorption, by 1.0 eV on average.", "In our tests on five halides of Tl or Pb, HSE06's gap with the coupling was 0.4 to 1.0 eV narrower than the measured one.", "Coordinates of k are in the reciprocal axes of the conventional cell.", "The remaining notes are on the crystal's structure and ground state.", "In a wide-gap oxide of Ti, V, Nb, Ta, Mo or W, the gap in r²SCAN+rVV10 is typically 0 to 15% below the measured edge of absorption, by our tests."], "structure": {"cell": {"a": 5.433, "b": 6.292, "c": 13.089}, "sites": [["Tl", "4e", 0, 0.25, 0.6342], ["Mo", "4e", 0, 0.25, 0.1238], ["O", "8i", 0.2557, 0.25, 0.4572], ["F", "4c", 0.25, 0.25, 0.25], ["F", "8h", 0, 0.0444, 0.8425]], "relaxed_in": "r²SCAN+rVV10", "starting_structure": "a calculated one from the Open Quantum Materials Database"}, "values": {"refractive_index_at_long_wavelengths": 1.91, "electronic_permittivity": 3.65, "refractive_index_at_589_nm": 1.96, "refractive_index_at_589_nm_by_polarisation": {"along a": 2.11, "along b": 1.82, "along c": 1.94}, "birefringence_at_long_wavelengths": 0.257, "birefringence_at_589_nm": 0.286, "abbe_number": 27, "onset_of_direct_absorption_at_1_per_μm_eV": 4.49, "onset_above_band_gap_eV": 0.15, "onset_of_direct_absorption_at_10_per_μm_eV": 5.1, "direct_absorption_at_589_nm_per_μm": 0, "efficiency_of_an_ideal_solar_cell_0.5_μm_thick_by_direct_absorption_percent": 0.0}, "ground_state": {"method": "r²SCAN+rVV10", "program": "dft", "energy_above_hull_meV_per_atom": 0, "magnetic_order": "none"}, "notes_on_the_results": {"notes": ["Every transition is moved up by 0.86 eV, which makes the least direct gap 4.49 eV, as in HSE06. The band gap in HSE06 is 4.34 eV, and without phonons nothing is absorbed between the two.", "The transition across r²SCAN+rVV10's least direct gap, at a point near k = (0.46, 0, 0.07), is weak: its Kane energy 2|p|²/m is 0.29 eV, as a mean over polarisations (0.00 along a, 0.88 along b and 0.00 along c). The first transition at that point whose mean Kane energy is 1 eV or more lies 0.98 eV higher.", "Some polarisation reaches 1 per μm at 4.49 eV, and at 4.73 eV all of them do, a spread of 0.24 eV. By axis, it is first reached at 4.66 eV along a, 4.49 eV along b and 4.73 eV along c.", "Up to 11 eV, the mean ε₂, smoothed by 0.1 eV, has peaks of 3.2 at 5.9 eV, 6.1 at 6.7 eV and 4.2 at 9.2 eV."]}, "run_times": {"this_property": ["HSE06 single point with band energies (14 atoms, 32 k-points, bands at 6 k-points): 14 s on 16 vCPUs (AMD EPYC).", "r²SCAN+rVV10 single point with independent-particle optics (14 atoms, 75 k-points, 117 bands, k·p interpolation between the k-points): 40 s on 4 vCPUs (AMD EPYC).", "r²SCAN+rVV10 single point with independent-particle optics (14 atoms, 75 k-points, 1 k-point for the optics, 36 empty bands): 25 s on 4 vCPUs (AMD EPYC).", "Together these used 8.1 vCPU-minutes."]}}